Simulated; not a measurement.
{"formula": "LiCl", "space_group": "Fm-3m", "property": "sound speeds, the Debye temperature, and rough estimates of the thermal conductivity", "method": {"name": "Christoffel's equation for sound, starting from the crystal as relaxed in BEEF-vdW", "program": "VASP 6.6.1", "run_in": "BEEF-vdW", "by_quantity": ["Debye temperature, longitudinal speed of sound, transverse speed of sound: BEEF-vdW, from the elastic constants"], "in_general": "The elastic constants, from strained cells in the ground state's own method, give the speeds and the Debye temperature. Cahill's model gives the conductivity of a glass, and Slack's formula a rough one for the crystal, with no scattering calculated and the anharmonicity guessed from Poisson's ratio. In our test on 51 measured crystals, with r²SCAN's elastic constants, Slack's was typically off by a factor of 2.6, either way. The ground state's own program gives the stresses. Our own scripts fit the elastic constants to them, and apply the published formulas."}, "values": {"longitudinal_sound_speed_of_a_polycrystal_in_km/s": 5.43, "shear_sound_speed_of_a_polycrystal_in_km/s": 3.22, "Debye_mean_of_the_sound_speeds_in_km/s": 3.54, "highest_sound_speed_in_any_direction_in_km/s": 5.75, "lowest_sound_speed_in_any_direction_in_km/s": 2.71, "acoustic_impedance_of_a_polycrystal_in_MRayl": 11.2, "Debye_temperature_from_the_elastic_constants_in_K": 409, "least_lattice_thermal_conductivity_at_300_K_by_Cahill's_model_in_W/(m_K)": 0.89, "lattice_thermal_conductivity_at_300_K_by_Slack's_formula_in_W/(m_K)": 12.8}, "structure": {"cell": {"a": 5.149}, "sites": [["Li", "4a", 0, 0, 0], ["Cl", "4b", 0.5, 0.5, 0.5]], "relaxed_in": "BEEF-vdW", "starting_structure": "a measured one from the Crystallography Open Database"}, "notes_on_the_results": {"notes": ["Sound, from the elastic constants by VASP's BEEF-vdW: in a polycrystal 5.43 km/s lengthwise and 3.22 in shear, from a bulk modulus of 32.5 GPa, a shear modulus of 21.3 GPa and a density of 2.06 g/cm³. Its acoustic impedance is 11.2 MRayl.", "The three waves' speeds in km/s are 5.06, 3.60 and 3.60 along a. Over all directions they range from 2.71 to 5.75.", "Debye temperature: 409 K, from a mean speed of 3.54 km/s, which is over the single crystal's directions and weights the slowest waves most.", "Cahill's model gives 0.89 W/(m K) at 300 K for the conductivity that its lattice would have as a glass, which is roughly the least that it could have.", "Slack's formula gives 13 W/(m K) at 300 K, for 2 atoms in the primitive cell and a Grüneisen parameter of 1.41, which is only guessed from Poisson's ratio, 0.23. No scattering of phonons was calculated."]}, "run_times": {"this_calculation": ["The learned potential PET-OMat, finite-difference Hessian to precondition DFT's relaxation, 2 runs (2 atoms): 1 s each on 4 vCPUs (AMD EPYC).", "VASP, BEEF-vdW relaxation in a fixed cell for the elastic constants, 2 runs (2 atoms, 8×8×8 k-mesh, 1 step): 15 to 16 s each on 16 vCPUs (AMD EPYC).", "Together these used 8.4 vCPU-minutes."]}}